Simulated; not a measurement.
{"formula": "Al2Ge2O7", "space_group": "C2/c", "property": "point defect", "of": {"defect": "interstitial O"}, "method": {"name": "HSE06 supercell at one k-point, with the atoms held where r²SCAN left them after a search in PBEsol, and corrected for its size, with a higher spin's energy counted from its closed shell's by a second code", "program": "VASP 6.6.1, with our DFT code for the band gap and the permittivities, our DFT code for the energy of a higher spin against its closed shell, and pydefect 0.10.1 for the correction", "known_error": "This sort of defect wasn't checked systematically, but donors' levels deeper than 0.1 eV were 0.3 eV from measured ones on average, and anion vacancies' 0.5 eV. None of those checks against measurement had a state whose energy was counted from its closed shell's by a second code, as one is here."}, "notes": ["Charges from +2 to −2 were calculated, in a supercell of 88 atoms whose images lie 9.8 Å apart. There, at one mean-value k-point, away from Γ, VASP relaxed 17 defect structures with PBEsol, and then, with r²SCAN, the best at each charge that the defect held. A relaxation stops, often at its first step in the second functional, once it is predicted to gain under 4 meV more in the first or 8 meV in the second, and that gain is counted. One that runs out of steps may have up to 50 meV left. The size correction (after Kumagai and Oba) uses a static permittivity of 6.1 to 9.1 by axis.", "The remaining notes are on the crystal's structure and ground state.", "The gap in r²SCAN is typically 20 to 30% too narrow, by our tests."], "caution": "Some of these results are doubtful; see the notes after them.", "values": {"host_band_gap_eV": 5.62, "stable_charges": [2, 1, 0, -2], "transition_levels": [{"charges": "+2/+1", "above_valence_band_eV": 0.57, "below_conduction_band_eV": 5.06}, {"charges": "+1/0", "above_valence_band_eV": 2.44, "below_conduction_band_eV": 3.18}, {"charges": "0/-2", "above_valence_band_eV": 2.84, "below_conduction_band_eV": 2.78}]}, "structure": {"cell": {"a": 7.159, "b": 7.742, "c": 9.716, "beta": 110.5}, "sites": [["Al", "8f", 0.1706, 0.0769, 0.4788], ["Ge", "8f", 0.2406, 0.2518, 0.7945], ["O", "4e", 0, 0.6657, 0.25], ["O", "8f", 0.1008, 0.0831, 0.1026], ["O", "8f", 0.2111, 0.2723, 0.3714], ["O", "8f", 0.2135, 0.4314, 0.1016]], "relaxed_in": "r²SCAN", "starting_structure": "a measured one from the Crystallography Open Database"}, "ground_state": {"method": "r²SCAN", "program": "our DFT code", "energy_above_hull_meV_per_atom": 28, "magnetic_order": "none"}, "notes_on_the_results": {"notes": ["VASP then ran HSE06 on five of the defect's structures and on the perfect cell, with the atoms held. Those are the states that were stable in r²SCAN or might become so, and the hybrid hasn't tested any other charge. The valence-band top is the perfect cell's highest level, moved by r²SCAN's step from its k-point to the true top, and the gap of 5.6 eV is HSE06's by our DFT code.", "As the Fermi level rises through the gap, the defect's charge goes from +2 to +1, then 0, then −2. (+2/+1) lies 0.57 eV above the valence-band top and 5.06 eV below the conduction-band bottom. (+1/0) lies 2.44 eV above the valence-band top and 3.18 eV below the conduction-band bottom. (0/−2) lies 2.84 eV above the valence-band top and 2.78 eV below the conduction-band bottom. It takes more than one electron at once (negative U), and there the charge −1 lies 0.12 eV higher.", "At a charge of −2, it has 2 Ge at 2.01 Å and 2 Al at 2.08 Å. At a charge of 0, it has 1 O at 1.49 Å and 1 Ge at 1.78 Å. At a charge of +1, with one unpaired electron and 94% of the atoms' spin on two O, it has 1 O at 1.35 Å, and one Ge atom has moved 0.7 Å away from it. At a charge of +2, with two unpaired electrons and 87% of the atoms' spin on two O, it has 1 O at 1.25 Å, and one Ge atom has moved 1.0 Å away from it.", "Where a closed shell's last filled and first empty orbitals lay close in energy and were at least partly localised, our DFT code relaxed it in r²SCAN both without spin and as a triplet. For the charge of +2, where they lay 0.69 eV apart, the triplet was then relaxed in VASP too, and there it lies 0.44 eV lower than the closed shell, and so takes its place. Our DFT code then ran HSE06 on both spins, each held at its own structure in r²SCAN. The higher spin's energy is VASP's for the closed shell plus our DFT code's difference, and its atoms' spins are our DFT code's, by Hirshfeld's partition. In HSE06 the triplet at +2 is 0.87 eV lower than the closed shell, and takes its place. No state with opposed spins and no net moment was sought.", "At a charge of +2, HSE06 leaves a force of 1.9 eV/Å, net of any in the perfect cell, on an atom, so that state might gain up to some tenths of an eV by relaxing.", "Each charge's spin was chosen in PBEsol, unless a triplet was run as above, and at a k-point that splits degenerate levels, so a higher one may be the true one. Only its likeliest places were calculated, so a lower one may have been missed. Only the nearest neighbours are listed, so longer bonds may be left out.", "In the study in r²SCAN, the last hole at a charge of +2 is bound hardly more deeply, if at all, than one that traps itself in the perfect crystal, which gains 1.00 eV with its self-interaction avoided. So it may belong or pass to the host, and that charge may not be stable. HSE06 often makes so wide a gap too narrow, by a few tenths of an eV or, in the widest, by over 2 eV, so levels may lie further from one edge or both than is given, and one just inside the true gap may be missed."]}, "run_times": {"this_property": ["Our DFT code, r²SCAN single point (22 atoms, 45 k-points): 7 s on 4 vCPUs (AMD EPYC 9R45).", "Our DFT code, HSE06 single point with band energies (22 atoms, 30 k-points, bands at 1 k-point): 48 s on 16 vCPUs (AMD EPYC).", "Our DFT code, r²SCAN single point with band energies (22 atoms, 75 k-points, bands at 4 k-points): 14 s on 4 vCPUs (AMD EPYC).", "Our DFT code, r²SCAN DFPT Γ-point phonons, permittivity and Born charges with their ground state (22 atoms, 45 k-points, further k-points of its own for the field's response): 35 s on 16 vCPUs (AMD EPYC).", "pydefect, finite-size charge corrections, 23 runs: 2 to 3 s each on 4 vCPUs, summing to 52 s.", "Our DFT code, r²SCAN relaxation of a supercell's atoms, to compare its spins, 2 runs (89 atoms, 1 k-point): 4.4 min (5 steps) and 9.1 min (spin-polarised, 10 steps) on 4 vCPUs (Intel Xeon).", "Our DFT code, HSE06 single point of a supercell, to compare its spins, 2 runs (89 atoms, 1 k-point): 4.0 min (spin-polarised) and 6.4 min on 4 vCPUs (Intel Xeon).", "Its runs, timed or not, include those on the perfect crystal, and the semilocal search for the defect's structures."]}}